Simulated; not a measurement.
{"formula": "KBS4O12Cl4", "space_group": "Cc", "property": "piezoelectric response", "method": {"name": "r²SCAN, from the Berry phases and stresses of strained cells, the Born charges and the vibrations at Γ, at 0 K", "program": "dft", "known_error": "In our tests of r²SCAN on three crystals like wurtzite, d₃₃ was 2 to 20% from the measured one, and a soft crystal's coefficients, or those whose electrons' and atoms' parts largely cancel, can be much further off."}, "notes": ["The remaining notes are on the crystal's structure and ground state.", "The gap in r²SCAN is typically 20 to 30% too narrow, by our tests."], "caution": "Some of these results are doubtful; see the notes after them.", "structure": {"cell": {"a": 8.198, "b": 20.375, "c": 10.547, "beta": 108.9}, "sites": [["K", "4a", 0.0039, 0.0834, 0.0042], ["B", "4a", 0.0678, 0.3792, 0.9044], ["S", "4a", 0.1638, 0.3514, 0.6902], ["S", "4a", 0.3415, 0.0204, 0.3581], ["S", "4a", 0.3576, 0.4082, 0.1045], ["S", "4a", 0.4071, 0.2242, 0.4675], ["Cl", "4a", 0.0695, 0.1461, 0.6269], ["Cl", "4a", 0.1645, 0.246, 0.3521], ["Cl", "4a", 0.4298, 0.1751, 0.0608], ["Cl", "4a", 0.4723, 0.0465, 0.7881], ["O", "4a", 0.1126, 0.3986, 0.7859], ["O", "4a", 0.2183, 0.3608, 0.0199], ["O", "4a", 0.235, 0.0565, 0.2457], ["O", "4a", 0.2439, 0.2936, 0.7576], ["O", "4a", 0.2652, 0.0136, 0.9428], ["O", "4a", 0.2453, 0.39, 0.6153], ["O", "4a", 0.3407, 0.4155, 0.2343], ["O", "4a", 0.3687, 0.4652, 0.029], ["O", "4a", 0.4004, 0.1895, 0.5829], ["O", "4a", 0.4555, 0.1782, 0.3689], ["O", "4a", 0.4866, 0.064, 0.4475], ["O", "4a", 0.5045, 0.2835, 0.4829]], "relaxed_in": "r²SCAN", "starting_structure": "a calculated one from the Materials Project"}, "values": {"largest_longitudinal_e_C_per_m2": null, "largest_longitudinal_d_pC_per_N": null, "largest_shear_d_pC_per_N": null, "size_of_hydrostatic_d_pC_per_N": null, "largest_longitudinal_g_mV_m_per_N": null, "largest_thickness_coupling_k2_percent": null, "largest_shear_thickness_coupling_k2_percent": null, "largest_clamped_film_e31f_C_per_m2": null, "largest_harvesting_figure_GPa": null, "e_C_per_m2": null, "d_pC_per_N": null}, "ground_state": {"method": "r²SCAN", "program": "dft", "energy_above_hull_meV_per_atom": 5, "magnetic_order": "none"}, "notes_on_the_results": {"notes": ["No reliable coefficients were found. The lowest vibration at Γ has a frequency of 8i cm⁻¹, which is within its error of zero, so the calculation can't tell whether the crystal would distort. That vibration's kinetic energy is 60% Cl, 28% O and 12% S."]}, "run_times": {"this_property": ["r²SCAN DFPT Γ-point phonons, permittivity and Born charges with their ground state (44 atoms, 12 k-points, further k-points of its own for the field's response): 5.8 min on 16 vCPUs (Intel Xeon)."]}}